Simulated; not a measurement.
{"formula": "Ge2Sb2Se5", "space_group": "P-3m1", "property": "point defect", "of": {"defect": "Se vacancy", "site": ["Se", "2d", "1/3", "2/3", 0.4114]}, "method": {"name": "DD-RSH-CAM supercell at one k-point, with the atoms held where r²SCAN+rVV10 left them after a search in PBEsol, and corrected for its size", "program": "VASP 6.6.1, with our DFT code for the band gap and the permittivities, and pydefect 0.10.1 for the correction", "known_error": "Seven anion vacancies' levels were 0.2 eV from measured ones on average."}, "notes": ["Those differ slightly, which adds to the error of any difference between the runs, and can by itself fail a check.", "A shallow level's depth isn't the hybrid's own, since the model takes its mass and permittivity from the study in r²SCAN."], "caution": "Some of these results are doubtful; see the notes after them.", "values": {"host_band_gap_eV": 0.31, "stable_charges": [2, 1, 0], "further_charges_may_be_stable": true, "transition_levels": [{"charges": "+2/+1", "above_valence_band_eV": 0.31, "below_conduction_band_eV": 0.0, "kind": "shallow donor"}, {"charges": "+1/0", "above_valence_band_eV": 0.31, "below_conduction_band_eV": 0.0, "kind": "shallow donor"}]}, "structure": {"cell": {"a": 3.997, "c": 16.174}, "sites": [["Ge", "2d", "1/3", "2/3", 0.0998], ["Sb", "2c", 0, 0, 0.3156], ["Se", "1a", 0, 0, 0], ["Se", "2d", "1/3", "2/3", 0.4114], ["Se", "2d", "1/3", "2/3", 0.8027]], "relaxed_in": "r²SCAN+rVV10", "starting_structure": "a calculated one, made by putting other elements into a structure from the Materials Project or the Crystallography Open Database and relaxing it with the learned potential PET-OMat"}, "ground_state": {"method": "r²SCAN+rVV10", "program": "our DFT code", "energy_above_hull_meV_per_atom": 41, "magnetic_order": "none"}, "notes_on_the_results": {"notes": ["Charges from +2 to 0 were calculated, in a supercell of 63 atoms whose images lie 10.6 Å apart. There, at one mean-value k-point, away from Γ, VASP relaxed nine defect structures with PBEsol, and then, with r²SCAN+rVV10, the best at each charge that the defect held. A relaxation stops, often at its first step in the second functional, once it is predicted to gain under 4 meV more in the first or 8 meV in the second, and that gain is counted. One that runs out of steps may have up to 50 meV left. The size correction (after Kumagai and Oba) uses a static permittivity taken as 29 to over 200 by axis. In our DFT code's perturbation theory with r²SCAN a polar vibration is imaginary, at 64i cm⁻¹, perhaps only for want of k-points, and that vibration is taken as real and very soft. That functional gives this crystal a direct gap of only 0.33 eV, so the permittivity is a rough one, from a coarse k-mesh that avoids the points of high symmetry. Of three sites it is on the one that is lowest at a charge of +2, by 0.18 and 0.36 eV in PBEsol. Its other charges were started only there, and on another site its levels may differ.", "VASP then ran DD-RSH-CAM on three of the defect's structures and on the perfect cell, with the atoms held. Those are the states that were stable in r²SCAN or might become so, and the hybrid hasn't tested any other charge. The valence-band top is the perfect cell's highest level, moved by r²SCAN's step from its k-point to the true top, and the gap of 0.3 eV is DD-RSH-CAM's by our DFT code. These values leave out spin–orbit coupling, which narrows the ground state's gap by 0.07 eV. DD-RSH-CAM's share of exact exchange falls from 100% at short range to 4% at long range, which is the inverse of the crystal's electronic permittivity, and is half way between at 0.4 Å.", "As the Fermi level rises through the gap, the defect's charge goes from +2 to +1, then 0. (+2/+1) is shallow: no deeper state of its electron was found, and a hydrogen-like model with a calculated band mass of 0.2 free-electron masses binds it by under 0.01 eV. (+1/0) is shallow: no deeper state of its electron was found, and a hydrogen-like model with a calculated band mass of 0.2 free-electron masses binds it by under 0.01 eV. No negative state was found to be stable in the gap.", "Counting from the valence-band top, the study from r²SCAN+rVV10's energies, in HSE06's gap of 0.5 eV, has (+2/0) at 0.24 eV. That puts (+2/0) 0.23 eV below HSE06's conduction-band bottom.", "At a charge of +2, its 3 nearest Sb (at first 2.78 Å away) move about 0.05 Å outwards.", "No run was made at a negative charge, since the search stops where PBEsol shows no level of the defect's own for more electrons, so such a state isn't ruled out.", "The remaining notes are on the crystal's structure and ground state.", "In r²SCAN+rVV10, a gap as narrow as this crystal's is often half the real one, or less."]}, "run_times": {"this_property": ["Our DFT code, r²SCAN DFPT permittivity and Born charges with their ground state (9 atoms, 225 k-points, 3,528-point k-mesh for the density and further k-points of its own for the field's response): 84 s on 16 vCPUs (Intel Xeon 6975P-C).", "Our DFT code, RPA@r²SCAN dielectric matrix at one q-point with its ground state (9 atoms, 4 k-points, 934 empty bands, 150 eV screening cutoff): 15 s on 16 vCPUs (AMD EPYC).", "Our DFT code, DD-RSH-CAM single point (9 atoms, 98 k-points): 64 s on 16 vCPUs (AMD EPYC).", "Our DFT code, DD-RSH-CAM's screened stand-in single point with band energies (9 atoms, 98 k-points, bands at 3 k-points): 1.8 min on 16 vCPUs (AMD EPYC).", "Our DFT code, r²SCAN single point, 2 runs (9 atoms): 6 s (72 k-points) and 9 s (225 k-points) on 4 vCPUs (AMD EPYC).", "Our DFT code, r²SCAN single point with band energies, 4 runs (9 atoms, 144 k-points): from 8 s (bands at 4 k-points) to 16 s (bands at 95 k-points) on 4 vCPUs (AMD EPYC), summing to 43 s.", "Our DFT code, HSE06 single point with band energies (9 atoms, 98 k-points, bands at 3 k-points): 82 s on 16 vCPUs (AMD EPYC).", "Our DFT code, r²SCAN DFPT permittivity and Born charges with their ground state (9 atoms, 36 k-points): 7.1 min on 4 vCPUs (AMD EPYC).", "Our DFT code, r²SCAN DFPT Γ-point phonons with their ground state (9 atoms, 36 k-points): 4.0 min on 16 vCPUs (AMD EPYC).", "pydefect, finite-size charge corrections, 10 runs: 2 to 5 s each on 4 vCPUs, summing to 27 s.", "Its runs, timed or not, include those on the perfect crystal, and the semilocal search for the defect's structures."]}}